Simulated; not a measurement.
{"formula": "CsAg2CeF8", "space_group": "I422", "property": "magnetic ordering temperature, exchange couplings and magnons", "method": {"name": "r²SCAN linear response, with a classical Monte Carlo", "program": "The DFT code and UppASD 6.0.2"}, "notes": ["These values belong to the calculated collinear order, which may well not be the real one, and another order would have others.", "The spins are turned slightly, with all the electrons free to relax, and the energy is mapped on E = −Σ J e·e over pairs of unit vectors, so a positive J favours parallel spins.", "The Curie–Weiss temperature is much rougher than an ordering temperature, and can have the wrong sign where couplings compete.", "A coupling's neighbours are the number of such pairs that an atom of its first site has, on average.", "The remaining notes are on the crystal's structure and ground state.", "r²SCAN leaves the 4f electron of trivalent Ce at the Fermi level, which can make an insulator a metal. A partly filled 4f shell has several states in r²SCAN, and a calculation can end in one that is up to 0.1 eV per atom above the lowest.", "Without a U, r²SCAN can turn an insulating oxide or halide with moments into a metal.", "r²SCAN can give a metal moments that are too large, or that the real one lacks, and can choose the wrong order."], "caution": "Some of these results are doubtful; see the notes after them.", "structure": {"cell": {"a": 6.237, "c": 10.766}, "sites": [["Cs", "2a", 0, 0, 0], ["Ag", "4d", 0, 0.5, 0.25], ["Ce", "2b", 0, 0, 0.5], ["F", "16k", 0.1345, 0.2739, 0.6167]], "relaxed_in": "r²SCAN", "starting_structure": "a calculated one, made by putting other elements into a structure from the Materials Project or the Crystallography Open Database and relaxing it with the learned potential PET-OMat"}, "values": {"curie_temperature_K": 16, "mean_field_temperature_K": 19, "curie_weiss_temperature_K": 19, "model_keeps_the_order": true, "magnon_bandwidth_meV": 28, "spin_wave_stiffness_meV_Å2": 132, "exchange_stiffness_pJ_per_m": 0.25, "mean_spins_with_what_they_induce_μB": {"Ag": 0.5}, "chief_couplings": [{"pair": "Ag–Ag", "distance_Å": 4.41, "neighbours": 4, "J_meV": 0.09}, {"pair": "Ag–Ag", "distance_Å": 5.38, "neighbours": 2, "J_meV": 0.68}, {"pair": "Ag–Ag", "distance_Å": 6.24, "neighbours": 4, "J_meV": 0.41}, {"pair": "Ag–Ag", "distance_Å": 6.96, "neighbours": 4, "J_meV": 0.12}, {"pair": "Ag–Ag", "distance_Å": 6.96, "neighbours": 4, "J_meV": 0.08}, {"pair": "Ag–Ag", "distance_Å": 8.24, "neighbours": 4, "J_meV": 0.24}, {"pair": "Ag–Ag", "distance_Å": 8.24, "neighbours": 4, "J_meV": 0.0}]}, "ground_state": {"method": "r²SCAN", "program": "dft", "energy_above_hull_meV_per_atom": 46, "magnetic_order": "ferromagnetic", "kind_of_order_is_decided_in_this_method": false}, "notes_on_the_results": {"notes": ["An oxide or a halide without a gap is often a false metal, whose couplings can be far from the real crystal's.", "In this calculation it is a metal. Divalent silver is like divalent copper, for which KCuF₃ came out over four times too warm, and it has hardly been tested here.", "All of one atom's couplings add up to: Ag +5.01 meV. The model fades them out between 12 and 24 Å, and each sum is of the faded ones, though the chief couplings are given whole.", "In the model this order is stable against every small turn, so no spiral, canting or other order lies lower.", "Moments this small change their size as they turn, which the model leaves out, so the temperatures may be wrong by a factor of two or more.", "The magnons are from linear spin-wave theory without anisotropy. Their stiffness is the geometric mean of three principal values that run from 120 to 170 meV Å². The higher magnons would be broadened by the electrons' spin flips. The model holds these small moments at a fixed size, so its magnons may be far off.", "The response is on a k-mesh of 432 points, with a smearing of 0.1 eV.", "A metal's distant couplings converge slowly. In our test on 142 metals of up to 16 atoms, by the force theorem, a k-mesh 1.5 times as fine, with the couplings faded out by 36 Å, changed the mean-field temperature by a median 1%. It changed those stiffnesses and magnon speeds that we would give as values by a median 3%, and one in ten by over 14%, and it reversed the order's stability against small turns in 9 of the metals.", "The remaining notes are on the crystal's structure and ground state.", "The magnetic order is undecided, since the lowest states are too close to rank with confidence.", "The ground state's Fermi level lies about 0.1 eV above a gap of about 0.5 eV, with 1 electron between them for every 12 atoms, and about 0.1 eV below a gap of about 0.7 eV, with 1 hole between them for every 12 atoms."]}, "run_times": {"this_property": ["r²SCAN single point (12 atoms, 75 k-points, spin-polarised, light settings): 15 s on 4 vCPUs (Intel Xeon).", "r²SCAN single point with exchange couplings (12 atoms, 432 k-points, spin-polarised): 7.9 min on 8 vCPUs (Intel Xeon).", "UppASD, classical Heisenberg Monte Carlo temperature scan with the model's ground state and spin waves (2 spins and 552 couplings per cell, supercells of some thousands of spins): 2.5 min on 2 vCPUs (AMD EPYC).", "Together these used 69 vCPU-minutes."]}}